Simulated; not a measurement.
{"subject": "Diffusion of C along the Σ9 (221)[1-10] symmetric tilt boundary of Mo (bcc)", "series": ["Solutes and the host's own atoms diffusing along the Σ9 (221)[1-10] symmetric tilt boundary of Mo (bcc), in which the moving element changes", "Diffusion of C along grain boundaries of Mo (bcc), in which the boundary changes", "Diffusion of C along the Σ9 (221)[1-10] symmetric tilt boundary of metals, in which the host changes"], "method": "Plane-wave PAW r²SCAN in our DFT code, at a cutoff of 450 eV, with no spin–orbit coupling, zero-point energy, tunnelling or entropy. The periodic cell has 144 sites and one defect, 9.5 Å from its images. Its size is fixed, as are the atoms at its second boundary, 12.9 Å away. The perfect crystal's cell has 128 sites, and meshes that are about as dense. A learned potential proposed the defect's forms and the hops between them, some of several atoms at once, within about 4.5 Å of the boundary. An optimiser of ours then relaxed on r²SCAN's forces the forms that might be lowest, and the forms and saddles of the lowest routes, aiming at 0.03 eV/Å, on 4 k-points and with a Gaussian smearing of 0.25 eV. Those runs had no spin. Hops in which atoms pass from site to site in a ring round the cell were left out. Each relaxed hop was traced from end to end, in steps that move no atom by more than about 1 Å, so a short one may have no points but its ends and its top. No frequencies were calculated. Each energy is a single point on 26 k-points, with a search for lower electronic states, extrapolated from a smearing of 0.15 eV. There the program solves a few k-points and interpolates to the rest, and the search's trials take a coarser mesh. The other methods are such single points on r²SCAN's deciding structures, on 26 k-points, scaled to their own volume of Mo: PBEsol (390 eV, lengths × 0.9932) and RPBE (390 eV, lengths × 1.008). Lengths, charges and moments are r²SCAN's. A route is a chain of hops that carries C on without end, at least partly along the named direction, and its migration barrier is its highest point over that defect's lowest form. Each activation energy counts from the lowest state in its own cell, so where the boundary binds the mover it can have a higher one than the crystal and still carry more. An activation energy adds the cost of forming that defect from the lowest state of C in the same cell, with the host's atoms taken from or given to the perfect crystal. C was made to travel only as an interstitial.", "known_errors": "In random cases without a gap, a second search, twice as hard and on another potential, changed the easiest direction's value by 0.03 eV on average (2% of the mean value), and by over 0.1 eV in 4 of 32, and the other direction's by 0.02 eV on average (1% of the mean value), and by over 0.1 eV in 3 of 32. In tests, mostly of metals' grain boundaries, a new search in a cell of about twice the area changed the easiest direction's value by 0.15 eV on average (8% of the mean value), and by over 0.1 eV in 7 of 12, and the other direction's by 0.13 eV on average (6% of the mean value), and by over 0.1 eV in 3 of 11. One ordered boundary or interface at 0 K isn't a real one, which is more disordered and has many routes.", "lab_check": "This sort missed its lab check, of activation energies in metals. Differences between guests in one metal were off by 0.41 eV, or 148% of their measured size. Differences between metals' self-diffusion were off by 0.50 eV, or 54% of their measured size. Most guests' measurements are of the triple product, which includes segregation, and were compared with the route's top over the guest in the perfect crystal. The median of three of our higher-energy boundaries stood for a polycrystal. Each was taken in its easiest direction, though a real polycrystal needs the harder ones too.", "clean_boundary": {"method": "r²SCAN", "crystal": "bcc", "sigma": 9, "disorientation_deg": 38.94, "energy_J_m2": 2.258, "excess_volume_A": 0.25, "work_of_separation_J_m2": 4.32, "roomiest_hole_radius_A": 2.11, "roomiest_hole_radius_in_the_bulk_A": 1.76, "repeat_in_coincidence_cells": 1, "found_by": "A search of 2,427 trials on interatomic potentials, ranked by the learned PET-MAD, varied the grains' slide, the boundary's number of atoms and its repeat, at the crystal's composition. r²SCAN relaxed the lowest candidates, and this is the lowest of those that ended soundly, or the simplest that ties with it. Another form lies within 3% of its energy."}, "doubts": ["Some of these results are doubtful; see the notes after them."], "in_the_perfect_crystal": [{"defect": "C on a site", "searched": {"PET-MAD": {"starts": 5, "forms": 1}, "r²SCAN": {"forms": 1}}, "forms": [{"form": "A", "C": {"neighbours_A": {"Mo": [2.12, 2.12, 2.12, 2.12, 2.12]}, "next_atom_beyond_those_A": 3.42, "Voronoi_volume_A3": 13.0, "from_the_nearest_Mo_site_A": 1.31, "Bader_charge_e": -1.35}, "over_the_lowest_form_eV": {"r²SCAN": 0.0}}], "lowest_form_over_the_lowest_state_of_C_here_eV": {"r²SCAN": 1.39, "PBEsol": 1.29, "RPBE": 1.24}}, {"defect": "C as an interstitial", "searched": {"PET-MAD": {"starts": 18, "forms": 1, "paths": 9}, "r²SCAN": {"forms": 1, "paths": 1}}, "forms": [{"form": "A", "C": {"neighbours_A": {"Mo": [1.94, 1.94, 2.18, 2.18, 2.18, 2.18]}, "next_atom_beyond_those_A": 3.54, "Voronoi_volume_A3": 9.2, "Bader_charge_e": -1.55}, "over_the_lowest_form_eV": {"r²SCAN": 0.0}}], "lowest_form_over_the_lowest_state_of_C_here_eV": {"r²SCAN": 0.0, "PBEsol": 0.0, "RPBE": 0.0}, "main_hops": [{"hop": 1, "between_forms": ["A", "A"], "atoms_that_move_A": [["C", 1.58]], "C_at_the_top": {"neighbours_A": {"Mo": [1.98, 1.99, 1.99, 1.99]}, "next_atom_beyond_those_A": 2.82, "Voronoi_volume_A3": 10.2, "Bader_charge_e": -1.39}, "top_over_its_two_ends_eV": {"r²SCAN": [1.32, 1.32]}, "top_over_the_lowest_form_eV": {"r²SCAN": 1.32}}], "lowest_route_in_any_direction": {"hops_in_a_repeat": 2, "repeat_A": 3.15, "highest_hop": 1, "migration_barrier_eV": {"r²SCAN": 1.32, "PBEsol": 1.33, "RPBE": 1.24}}}], "at_the_boundary": [{"defect": "C on a site", "searched": {"PET-MAD": {"starts": 33, "forms": 15}, "r²SCAN": {"forms": 3}}, "forms": [{"form": "A", "C": {"height_A": 0.55, "neighbours_A": {"Mo": [2.09, 2.09, 2.1, 2.12, 2.13]}, "next_atom_beyond_those_A": 3.45, "Voronoi_volume_A3": 12.0, "from_the_nearest_Mo_site_A": 1.31, "Bader_charge_e": -1.4}, "over_the_lowest_form_eV": {"r²SCAN": 0.0}}], "lowest_form_over_the_lowest_state_of_C_here_eV": {"r²SCAN": 0.61, "PBEsol": 0.64, "RPBE": 0.61}}, {"defect": "C as an interstitial", "searched": {"PET-MAD": {"starts": 123, "forms": 39, "paths": 751}, "r²SCAN": {"forms": 7, "paths": 8, "further_tops_looked_at": 28}}, "forms": [{"form": "A", "C": {"height_A": 0.55, "neighbours_A": {"Mo": [2.08, 2.11, 2.11, 2.12, 2.12, 2.16]}, "next_atom_beyond_those_A": 3.41, "Voronoi_volume_A3": 9.9, "Bader_charge_e": -1.54}, "over_the_lowest_form_eV": {"r²SCAN": 0.0}}, {"form": "B", "C": {"height_A": 0.51, "neighbours_A": {"Mo": [2.07, 2.1, 2.13, 2.13, 2.13, 2.17]}, "next_atom_beyond_those_A": 3.43, "Voronoi_volume_A3": 10.1, "Bader_charge_e": -1.53}, "host_atoms_well_off_their_sites": 1, "over_the_lowest_form_eV": {"r²SCAN": 0.09}}, {"form": "C", "C": {"height_A": 0.91, "neighbours_A": {"Mo": [2.13, 2.14, 2.14, 2.17, 2.19, 2.22]}, "next_atom_beyond_those_A": 3.14, "Voronoi_volume_A3": 10.6, "Bader_charge_e": -1.5}, "over_the_lowest_form_eV": {"r²SCAN": 0.15}}, {"form": "D", "C": {"height_A": 0.76, "neighbours_A": {"Mo": [2.05, 2.07, 2.09, 2.09, 2.09]}, "next_atom_beyond_those_A": 3.3, "Voronoi_volume_A3": 11.5, "Bader_charge_e": -1.37}, "over_the_lowest_form_eV": {"r²SCAN": 0.23}}, {"form": "E", "C": {"height_A": 1.5, "neighbours_A": {"Mo": [2.03, 2.04, 2.19, 2.19, 2.24, 2.29]}, "next_atom_beyond_those_A": 3.08, "Voronoi_volume_A3": 10.1, "Bader_charge_e": -1.53}, "over_the_lowest_form_eV": {"r²SCAN": 0.84}}, {"form": "F", "C": {"height_A": 0.53, "neighbours_A": {"Mo": [1.95, 1.97, 2.08, 2.11, 2.11]}, "next_atom_beyond_those_A": 3.25, "Voronoi_volume_A3": 10.6, "Bader_charge_e": -1.36}, "over_the_lowest_form_eV": {"r²SCAN": 1.18}}, {"form": "G", "C": {"height_A": 0.71, "neighbours_A": {"Mo": [1.97, 2.01, 2.05, 2.05, 2.3]}, "next_atom_beyond_those_A": 2.89, "Voronoi_volume_A3": 10.9, "Bader_charge_e": -1.45}, "over_the_lowest_form_eV": {"r²SCAN": 1.2}}], "lowest_form_over_the_lowest_state_of_C_here_eV": {"r²SCAN": 0.0, "PBEsol": 0.0, "RPBE": 0.0}, "main_hops": [{"hop": 1, "between_forms": ["C", "D"], "atoms_that_move_A": [["C", 1.63]], "C_at_the_top": {"height_A": 0.89, "neighbours_A": {"Mo": [2.03, 2.03, 2.19]}, "next_atom_beyond_those_A": 2.55, "Voronoi_volume_A3": 11.8, "Bader_charge_e": -1.32}, "top_over_its_two_ends_eV": {"r²SCAN": [0.63, 0.56]}, "top_over_the_lowest_form_eV": {"r²SCAN": 0.79}}, {"hop": 2, "between_forms": ["A", "D"], "atoms_that_move_A": [["C", 1.91]], "C_at_the_top": {"height_A": 0.04, "neighbours_A": {"Mo": [1.96, 1.99, 2.24, 2.24]}, "next_atom_beyond_those_A": 2.61, "Voronoi_volume_A3": 11.7, "Bader_charge_e": -1.33}, "top_over_its_two_ends_eV": {"r²SCAN": [0.9, 0.68]}, "top_over_the_lowest_form_eV": {"r²SCAN": 0.9}}, {"hop": 3, "between_forms": ["G", "C"], "atoms_that_move_A": [["C", 1.47]], "C_at_the_top": {"height_A": 0.71, "neighbours_A": {"Mo": [1.97, 2.01, 2.05, 2.05, 2.3]}, "next_atom_beyond_those_A": 2.89, "Voronoi_volume_A3": 10.9, "Bader_charge_e": -1.45}, "top": "Its higher end, as no barrier was found between the two.", "top_over_its_two_ends_eV": {"r²SCAN": [0.0, 1.04]}, "top_over_the_lowest_form_eV": {"r²SCAN": 1.2}}, {"hop": 4, "between_forms": ["A", "F"], "atoms_that_move_A": [["C", 1.62]], "C_at_the_top": {"height_A": 0.56, "neighbours_A": {"Mo": [1.94, 1.95, 2.2, 2.2, 2.3]}, "next_atom_beyond_those_A": 2.91, "Voronoi_volume_A3": 10.8, "Bader_charge_e": -1.35}, "top_over_its_two_ends_eV": {"r²SCAN": [1.22, 0.04]}, "top_over_the_lowest_form_eV": {"r²SCAN": 1.22}}, {"hop": 5, "between_forms": ["C", "E"], "atoms_that_move_A": [["C", 2.56]], "C_at_the_top": {"height_A": 0.82, "neighbours_A": {"Mo": [1.98, 2.03, 2.05, 2.11, 2.15]}, "next_atom_beyond_those_A": 3.14, "Voronoi_volume_A3": 11.0, "Bader_charge_e": -1.42}, "top_over_its_two_ends_eV": {"r²SCAN": [1.21, 0.53]}, "top_over_the_lowest_form_eV": {"r²SCAN": 1.37}}, {"hop": 6, "between_forms": ["G", "F"], "atoms_that_move_A": [["C", 2.18]], "C_at_the_top": {"height_A": 0.1, "neighbours_A": {"Mo": [1.96, 1.97, 2.14, 2.19]}, "next_atom_beyond_those_A": 2.44, "Voronoi_volume_A3": 10.4, "Bader_charge_e": -1.48}, "top": "A saddle that converged only to 0.13 eV/Å.", "top_over_its_two_ends_eV": {"r²SCAN": [0.95, 0.97]}, "top_over_the_lowest_form_eV": {"r²SCAN": 2.15}}], "lowest_route_along_[1-10]": {"hops_in_a_repeat": 4, "repeat_A": {"[1-10]": 4.46, "[11-4]": 0.0}, "highest_hop": 5, "migration_barrier_eV": {"r²SCAN": 1.37, "PBEsol": 1.48, "RPBE": 1.32}}, "lowest_route_along_[11-4]": {"hops_in_a_repeat": 5, "repeat_A": {"[1-10]": 2.23, "[11-4]": 6.68}, "highest_hop": 6, "migration_barrier_eV": {"r²SCAN": 2.15, "PBEsol": 2.25, "RPBE": 2.11}}}], "result": {"in the perfect crystal": {"carried_in_r²SCAN_by": "C as an interstitial", "activation_energy_eV": {"r²SCAN": 1.32, "PBEsol": 1.33, "RPBE": 1.24}}, "along [1-10]": {"carried_in_r²SCAN_by": "C as an interstitial", "activation_energy_eV": {"r²SCAN": 1.37, "PBEsol": 1.48, "RPBE": 1.32}}, "along [11-4]": {"carried_in_r²SCAN_by": "C as an interstitial", "activation_energy_eV": {"r²SCAN": 2.15, "PBEsol": 2.25, "RPBE": 2.11}}, "segregation_energy_eV_negative_if_bound": {"r²SCAN": -2.22, "PBEsol": -2.19, "RPBE": -2.04}, "easiest_top_over_the_lowest_state_in_the_perfect_crystal_eV": {"r²SCAN": -0.85, "PBEsol": -0.71, "RPBE": -0.72}, "easiest_direction_less_the_perfect_crystal_eV": {"r²SCAN": 0.05, "PBEsol": 0.15, "RPBE": 0.07}, "agreement": "In PBEsol and RPBE the activation energy is higher along the boundary. In r²SCAN the difference is within 0.05 eV of zero. They span 0.10 eV, or 67% of the largest.", "with_the_segregation_energy_counted": {"about": "That difference plus the segregation energy is the change in the activation energy of the flux of C, while it's dilute and in equilibrium with the perfect crystal. A strongly bound one soon fills its sites, and then gains less.", "easiest_direction_less_the_perfect_crystal_eV": {"r²SCAN": -2.17, "PBEsol": -2.04, "RPBE": -1.97}, "agreement": "The methods agree on the sign. In r²SCAN, PBEsol and RPBE that flux has a lower activation energy along the boundary. They span 0.20 eV, or 9% of the largest."}, "second_code": "On the same structures and the relaxations' k-points, r²SCAN gives the easiest route a migration barrier of 1.35 eV in our DFT code and 1.35 eV in VASP, 0% apart.", "log10_rates": {"about": "The common logarithm of (kT/h) exp(−E/kT), per second, with that activation energy as E. The prefactor is assumed, and entropies and correlation are left out, so it may be off by a few powers of ten.", "at_100_C": {"easiest direction": {"r²SCAN": -5.6, "PBEsol": -7.1, "RPBE": -4.9, "spread": 2.2}, "perfect crystal": {"r²SCAN": -4.9, "PBEsol": -5.1, "RPBE": -3.9, "spread": 1.2}}, "at_400_C": {"easiest direction": {"r²SCAN": 2.9, "PBEsol": 2.1, "RPBE": 3.3, "spread": 1.2}, "perfect crystal": {"r²SCAN": 3.3, "PBEsol": 3.2, "RPBE": 3.9, "spread": 0.7}}}}, "structures": {"of": "C as an interstitial, at the boundary, relaxed in r²SCAN", "cell_A": [[6.6838, 6.6838, 0.0], [-6.6838, 6.6838, 0.0], [0.0, 0.0, 25.7116]], "boundary_at_z_A": 12.86, "symbols": "Mo Mo Mo Mo Mo Mo Mo Mo Mo Mo Mo Mo Mo Mo Mo Mo Mo Mo Mo Mo Mo Mo Mo Mo Mo Mo Mo Mo Mo Mo Mo Mo Mo Mo Mo Mo Mo Mo Mo Mo Mo Mo Mo Mo Mo Mo Mo Mo Mo Mo Mo Mo Mo Mo Mo Mo Mo Mo Mo Mo Mo Mo Mo Mo Mo Mo Mo Mo Mo Mo Mo Mo Mo Mo Mo Mo Mo Mo Mo Mo Mo Mo Mo Mo Mo Mo Mo Mo Mo Mo Mo Mo Mo Mo Mo Mo Mo Mo Mo Mo Mo Mo Mo Mo Mo Mo Mo Mo Mo Mo Mo Mo Mo Mo Mo Mo Mo Mo Mo Mo Mo Mo Mo Mo Mo Mo Mo Mo Mo Mo Mo Mo Mo Mo Mo Mo Mo Mo Mo Mo Mo Mo Mo Mo C", "lowest_form_A": [[-0.0, 12.56, 0.52], [2.23, 11.04, 0.55], [-0.0, 9.53, 0.97], [2.23, 8.12, 1.78], [-0.0, 11.94, 23.91], [-0.0, 6.87, 24.62], [2.23, 8.35, 24.92], [2.23, 5.87, 0.52], [4.46, 4.36, 0.55], [2.23, 2.85, 0.97], [4.46, 1.44, 1.78], [2.23, 5.26, 23.91], [2.23, 0.19, 24.62], [4.46, 1.66, 24.92], [4.46, 12.56, 0.52], [6.68, 11.04, 0.55], [4.46, 9.53, 0.97], [6.68, 8.12, 1.78], [4.46, 11.94, 23.91], [4.46, 6.87, 24.62], [6.68, 8.35, 24.92], [2.23, 13.3, 2.27], [-0.0, 11.73, 2.84], [2.22, 10.29, 3.24], [-0.0, 8.81, 3.8], [2.22, 7.34, 4.36], [2.22, 12.52, 4.87], [-0.01, 11.03, 5.38], [2.22, 9.54, 5.91], [-0.01, 8.06, 6.43], [-0.01, 13.26, 6.96], [2.22, 11.78, 7.49], [-0.01, 10.28, 8.0], [2.22, 8.81, 8.52], [-0.01, 7.3, 9.06], [-0.01, 12.52, 9.58], [2.23, 11.04, 10.13], [-0.02, 9.52, 10.6], [2.2, 8.14, 11.05], [2.21, 13.19, 11.75], [0.06, 11.63, 12.05], [2.22, 7.48, 13.38], [0.0, 8.99, 13.41], [2.26, 10.5, 13.82], [0.16, 11.86, 14.76], [-0.0, 6.74, 15.14], [2.23, 8.3, 15.7], [0.01, 9.72, 16.15], [2.27, 11.23, 16.71], [0.0, 12.72, 17.25], [0.01, 7.52, 17.75], [2.24, 9.01, 18.26], [0.01, 10.5, 18.79], [2.24, 11.98, 19.31], [2.23, 6.79, 19.84], [0.0, 8.28, 20.37], [2.23, 9.77, 20.88], [0.0, 11.25, 21.4], [2.23, 12.75, 21.94], [2.23, 7.54, 22.45], [0.0, 9.02, 23.02], [2.23, 10.51, 23.5], [4.46, 6.61, 2.28], [2.22, 5.05, 2.84], [4.45, 3.6, 3.25], [2.22, 2.12, 3.8], [4.45, 0.65, 4.36], [4.45, 5.84, 4.87], [2.22, 4.34, 5.38], [4.45, 2.86, 5.91], [2.22, 1.38, 6.43], [2.22, 6.57, 6.96], [4.45, 5.09, 7.49], [2.22, 3.6, 8.0], [4.44, 2.12, 8.52], [2.21, 0.63, 9.07], [2.22, 5.83, 9.57], [4.45, 4.35, 10.11], [2.22, 2.88, 10.63], [4.44, 1.45, 11.05], [4.42, 6.54, 11.71], [2.2, 5.04, 12.06], [4.46, 0.82, 13.38], [2.22, 2.32, 13.4], [4.45, 3.89, 13.84], [2.18, 5.22, 14.66], [2.25, 0.08, 15.15], [4.46, 1.62, 15.71], [2.23, 3.07, 16.12], [4.47, 4.55, 16.67], [2.24, 6.02, 17.23], [2.23, 0.84, 17.75], [4.46, 2.33, 18.26], [2.23, 3.82, 18.78], [4.46, 5.3, 19.31], [4.46, 0.11, 19.84], [2.23, 1.59, 20.37], [4.46, 3.09, 20.88], [2.23, 4.57, 21.4], [4.46, 6.07, 21.94], [4.46, 0.86, 22.45], [2.23, 2.34, 23.02], [4.46, 3.83, 23.5], [6.68, 13.3, 2.27], [4.45, 11.73, 2.83], [6.68, 10.29, 3.24], [4.45, 8.81, 3.8], [6.68, 7.34, 4.36], [6.68, 12.52, 4.87], [4.45, 11.03, 5.38], [6.68, 9.54, 5.91], [4.45, 8.06, 6.43], [4.44, 13.26, 6.97], [6.67, 11.78, 7.49], [4.45, 10.29, 8.0], [6.67, 8.81, 8.52], [4.44, 7.32, 9.05], [4.44, 12.52, 9.58], [6.67, 11.04, 10.14], [4.44, 9.56, 10.63], [6.68, 8.14, 11.04], [6.68, 13.2, 11.74], [4.45, 11.74, 12.07], [6.66, 7.48, 13.37], [4.44, 9.06, 13.39], [6.67, 10.49, 13.82], [4.46, 11.92, 14.66], [4.46, 6.71, 15.08], [6.7, 8.31, 15.7], [4.46, 9.74, 16.11], [6.68, 11.23, 16.67], [4.46, 12.7, 17.24], [4.46, 7.52, 17.74], [6.69, 9.02, 18.26], [4.47, 10.5, 18.8], [6.69, 11.99, 19.3], [6.69, 6.79, 19.85], [4.46, 8.28, 20.36], [6.69, 9.77, 20.88], [4.46, 11.25, 21.4], [6.69, 12.75, 21.94], [6.68, 7.54, 22.45], [4.46, 9.03, 23.02], [6.68, 10.51, 23.5], [5.34, 5.77, 13.41]], "top_of_the_easiest_route_A": [[0.0, 12.56, 0.52], [2.23, 11.04, 0.55], [0.0, 9.53, 0.97], [2.23, 8.12, 1.78], [0.0, 11.94, 23.91], [0.0, 6.87, 24.62], [2.23, 8.35, 24.92], [2.23, 5.87, 0.52], [4.46, 4.36, 0.55], [2.23, 2.85, 0.97], [4.46, 1.44, 1.78], [2.23, 5.26, 23.91], [2.23, 0.19, 24.62], [4.46, 1.66, 24.92], [4.46, 12.56, 0.52], [6.68, 11.04, 0.55], [4.46, 9.53, 0.97], [6.68, 8.12, 1.78], [4.46, 11.94, 23.91], [4.46, 6.87, 24.62], [6.68, 8.35, 24.92], [2.23, 13.29, 2.27], [0.01, 11.72, 2.83], [2.24, 10.27, 3.24], [0.01, 8.79, 3.79], [2.25, 7.32, 4.36], [2.24, 12.5, 4.87], [0.02, 11.01, 5.38], [2.25, 9.52, 5.91], [0.03, 8.03, 6.42], [0.02, 13.22, 6.97], [2.25, 11.73, 7.49], [0.03, 10.24, 8.0], [2.26, 8.76, 8.52], [0.08, 7.25, 9.02], [0.05, 12.48, 9.61], [2.24, 10.99, 10.19], [0.04, 9.48, 10.59], [2.26, 8.08, 11.04], [2.2, 12.93, 12.27], [-0.08, 11.6, 12.08], [2.22, 7.51, 13.39], [-0.03, 9.03, 13.43], [2.19, 10.55, 13.86], [-0.02, 11.98, 14.64], [-0.04, 6.79, 15.16], [2.2, 8.34, 15.71], [-0.02, 9.8, 16.12], [2.19, 11.27, 16.69], [-0.03, 12.74, 17.24], [-0.03, 7.56, 17.76], [2.2, 9.05, 18.26], [-0.03, 10.53, 18.8], [2.2, 12.02, 19.32], [2.21, 6.83, 19.85], [-0.02, 8.3, 20.37], [2.21, 9.8, 20.89], [-0.02, 11.27, 21.4], [2.22, 12.77, 21.95], [2.22, 7.56, 22.46], [-0.01, 9.04, 23.02], [2.22, 10.52, 23.5], [4.46, 6.6, 2.27], [2.24, 5.04, 2.83], [4.47, 3.59, 3.24], [2.24, 2.11, 3.79], [4.47, 0.63, 4.36], [4.48, 5.81, 4.86], [2.25, 4.32, 5.37], [4.48, 2.83, 5.9], [2.25, 1.34, 6.42], [2.27, 6.53, 6.95], [4.5, 5.06, 7.49], [2.25, 3.57, 7.97], [4.49, 2.09, 8.46], [2.26, 0.57, 9.03], [2.26, 5.78, 9.57], [4.48, 4.29, 10.11], [2.29, 2.83, 10.58], [4.62, 1.27, 10.87], [4.45, 6.46, 11.77], [2.24, 5.01, 12.09], [4.47, 0.87, 13.36], [2.1, 2.41, 13.58], [4.43, 3.89, 13.95], [2.17, 5.29, 14.67], [2.19, 0.12, 15.18], [4.42, 1.66, 15.72], [2.18, 3.12, 16.19], [4.43, 4.6, 16.68], [2.2, 6.07, 17.25], [2.2, 0.88, 17.76], [4.43, 2.37, 18.28], [2.2, 3.85, 18.8], [4.43, 5.33, 19.32], [4.43, 0.14, 19.85], [2.21, 1.62, 20.38], [4.44, 3.11, 20.89], [2.21, 4.58, 21.4], [4.44, 6.08, 21.95], [4.45, 0.87, 22.46], [2.22, 2.35, 23.02], [4.45, 3.83, 23.5], [6.69, 13.29, 2.27], [4.47, 11.72, 2.83], [6.7, 10.27, 3.24], [4.47, 8.79, 3.8], [6.7, 7.32, 4.36], [6.7, 12.49, 4.86], [4.47, 11.0, 5.38], [6.7, 9.51, 5.9], [4.48, 8.04, 6.43], [4.49, 13.21, 6.95], [6.71, 11.73, 7.48], [4.48, 10.24, 8.0], [6.73, 8.78, 8.52], [4.49, 7.26, 9.07], [4.47, 12.44, 9.56], [6.7, 11.0, 10.14], [4.49, 9.49, 10.61], [6.69, 8.09, 11.02], [6.74, 13.12, 11.77], [4.51, 11.61, 12.07], [6.61, 7.54, 13.37], [4.42, 9.04, 13.43], [6.59, 10.59, 13.89], [4.39, 11.99, 14.64], [4.42, 6.78, 15.15], [6.63, 8.34, 15.73], [4.41, 9.8, 16.13], [6.63, 11.28, 16.69], [4.42, 12.75, 17.24], [4.42, 7.56, 17.76], [6.65, 9.05, 18.28], [4.43, 10.54, 18.8], [6.66, 12.02, 19.32], [6.66, 6.82, 19.85], [4.43, 8.3, 20.37], [6.66, 9.79, 20.89], [4.44, 11.27, 21.4], [6.67, 12.76, 21.95], [6.67, 7.56, 22.46], [4.45, 9.04, 23.02], [6.68, 10.52, 23.5], [2.98, 1.55, 12.03]]}, "notes_on_the_results": {"doubts": ["For C as an interstitial, at the boundary: at its highest point along [11-4] the two sides have sheared by 0.4 Å, which one defect couldn't do to a wide boundary, so that barrier may depend on the cell's width."]}, "run_times": ["search for forms and paths on the learned potential PET-MAD, 18 runs (128 to 145 atoms): 3 to 2,221 s each on 8 vCPUs (AMD EPYC, AMD EPYC 9755, Intel Xeon).", "search for forms and paths on the learned potential PET-MAD (145 atoms): 2,192 s on 16 vCPUs (AMD EPYC).", "r²SCAN relaxations of forms, paths and saddles in our DFT code, 40 runs (128 to 145 atoms): 396 to 19,069 s each on 8 vCPUs (AMD EPYC, AMD EPYC 9755, Intel Xeon).", "r²SCAN single point, with a search for lower electronic states, in our DFT code, 16 runs (128 to 145 atoms): 32 to 44 s each on one H100.", "PBEsol stresses of the perfect crystal, for its lattice, in our DFT code (1 atoms): 5 s on 16 vCPUs (AMD EPYC).", "PBEsol single point, with a search for lower electronic states, in our DFT code, 8 runs (128 to 145 atoms): 24 to 29 s each on one H100.", "RPBE stresses of the perfect crystal, for its lattice, in our DFT code (1 atoms): 4 s on 16 vCPUs (AMD EPYC).", "RPBE single point, with a search for lower electronic states, in our DFT code, 8 runs (128 to 145 atoms): 18 to 27 s each on one H100.", "r²SCAN single point, with a search for lower electronic states, in our DFT code (144 atoms): 36 s on one H200.", "r²SCAN single point, with a search for lower electronic states, in our DFT code (128 atoms): 265 s on 16 vCPUs (AMD EPYC).", "PBEsol single point, with a search for lower electronic states, in our DFT code (128 atoms): 24 s on one H200.", "RPBE single point, with a search for lower electronic states, in our DFT code (128 atoms): 18 s on one H200."]}